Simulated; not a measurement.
{"series": "Selective deposition: a molecule's loss from a layer of OctSH [1-octanethiol] on each surface, by H₂ [hydrogen]", "what_changes": "the surface", "about": "These values are gathered from the members' own records, and the series may have further members that aren't given here. A pair of members is compared in the methods that have both. The methods disagree on it if two put it in opposite orders, each by more than any stated margin, and it's otherwise too close to tell if one is within that margin. Signs are counted likewise. A percentage is null where the mean size is within the margin. Agreement between methods doesn't show that they're right.", "quantities": [{"quantity": "the energy of the fastest reaction's top, from the reactants, in eV", "methods_and_checks": ["Each member is the first loss from one small, full layer, of a molecule from its better-held half (or of the nearest pairs, for a disulfide). A molecule's going back as it came is left out of the losses by heat. Which sorts were searched depends on what lies near those molecules, such as a proton of the face's, so a difference between members may be their packings' doing. A lower path, or another reaction altogether, may exist. Plane-wave PAW DFT on slabs in the DFT code. Learned potentials proposed the structures, r²SCAN+rVV10 converged them, and any other method is a single point on those. Energies have no zero-point terms. The fastest of the searched reactions is taken for each member, by transition-state theory at 250 °C and 10 Pa, so its sort can change along the series. No rate can exceed the gas's collisions with a site. A star marks what is bound to the surface, and an amorphous face is one small patch, whose sites may not be typical. A product can fall back until its by-product leaves, or until a further step uses it up, which is assumed to take a second. An H atom that splits off an arriving molecule on a metal is assumed not to return. This method's transition states missed our check against measurements: r²SCAN+rVV10 put 18 of 19, mostly of small molecules on silicon and metals, lower against the gas than experiments do, and was off by 0.38 eV on average (76% of their mean size, or 3.7 decades in a rate at 250 °C), and rev-vdW-DF2 by 0.30 eV (59%). A second check judged r²SCAN+rVV10's mean errors by pass marks that we fixed beforehand. Its measurements are mostly of small molecules, and its desorptions mostly of weakly bound ones, near 200 K. The 55 free-energy barriers to desorption from metals were 22% off, mostly too high, which passes, but is no better than guessing one value for all (rev-vdW-DF2 was 30% off, mostly too low, and misses). Without Au and Ag r²SCAN+rVV10's error is 32%, which would miss. The 31 on bare oxides and graphite were 18% off, which passes (rev-vdW-DF2 was 29% off, and misses). The 20 prefactors of desorption were 1.5 decades off, mostly too high, which only just passes, but is no better than guessing one value for all. The 16 free-energy barriers to a first reaction on metals were 26% off, mostly too low, which misses (rev-vdW-DF2 was 26% off, mostly too low, and misses). The 14 free-energy barriers to a layer's decomposition on metals were 51% off, mostly too high, which misses, and is no better than guessing one value for all (rev-vdW-DF2 was 50% off, and misses). The worst was four times too high, in a perfect layer that left its fragments no free site, and 3 more layers gave no value. The 10 chances that a precursor reacts at a collision were 4.2 decades off, too high in 8, which misses, and is no better than guessing one value for all (rev-vdW-DF2 was 4.0 decades off, too high in 8, and misses). About half of those references are our estimates from the dose that saturates a face, whereas the calculation is for its best site. The 12 chances that H₂ or CH₄ reacts at a collision with a metal were 1.6 decades off, too high in 12, which passes (rev-vdW-DF2 was 1.0 decades off, too high in 10, and passes). The 43 full layers' densities were 27% off, which misses. On metals the outcome was right for 42 of 43 molecules that react on heating, and 18 of 27 that leave whole, which misses. Another 5 of its slowest cases hadn't ended. No rate was checked for a precursor of Mo, Ru or Hf, on a native oxide, or for any precursor on a layer. These are calculated steps on ideal slabs, and no forecast of whether or where a film grows, even where the methods agree. A rule that we built on such steps called 22 of 50 published cases of selective deposition rightly (44%), where always saying “no selectivity” gets 25."], "members": [{"member": "amorphous Al₂O₃ with 7.2 OH per nm²", "note": "C₈H₁₇S* + H₂ → OctSH + H*. In r²SCAN+rVV10 its products lie 0.35 eV above that top, which can matter more to its rate. The layer is crowded, in that its weakest molecule gains 0.6 eV less than a lone one in r²SCAN+rVV10. Any one molecule's loss can relieve that, so a fast loss may only thin the layer.", "optB88-vdW": 1.45, "HSE06-D3(BJ)": 1.43, "ωB97M-V": 1.63}, {"member": "bare Ru(0001)", "note": "C₈H₁₇S* + H₂ → OctSH + H*. In r²SCAN+rVV10 its products lie 2.00 eV above that top, which can matter more to its rate. Its cell is the wider one. The layer is crowded, in that its weakest molecule gains 1.1 eV less than a lone one in r²SCAN+rVV10. Any one molecule's loss can relieve that, so a fast loss may only thin the layer.", "r²SCAN+rVV10": 0.79, "rev-vdW-DF2": 0.85, "optB88-vdW": 0.84}]}, {"quantity": "the fastest reaction's effective free-energy barrier G at 250 °C and 10 Pa, in eV, such that its rate for a site is (kT/h) exp(−G/kT)", "methods_and_checks": ["Each member is the first loss from one small, full layer, of a molecule from its better-held half (or of the nearest pairs, for a disulfide). A molecule's going back as it came is left out of the losses by heat. Which sorts were searched depends on what lies near those molecules, such as a proton of the face's, so a difference between members may be their packings' doing. A lower path, or another reaction altogether, may exist. Plane-wave PAW DFT on slabs in the DFT code. Learned potentials proposed the structures, r²SCAN+rVV10 converged them, and any other method is a single point on those. Energies have no zero-point terms. The fastest of the searched reactions is taken for each member, by transition-state theory at 250 °C and 10 Pa, so its sort can change along the series. No rate can exceed the gas's collisions with a site. A star marks what is bound to the surface, and an amorphous face is one small patch, whose sites may not be typical. A product can fall back until its by-product leaves, or until a further step uses it up, which is assumed to take a second. An H atom that splits off an arriving molecule on a metal is assumed not to return. This method's transition states missed our check against measurements: r²SCAN+rVV10 put 18 of 19, mostly of small molecules on silicon and metals, lower against the gas than experiments do, and was off by 0.38 eV on average (76% of their mean size, or 3.7 decades in a rate at 250 °C), and rev-vdW-DF2 by 0.30 eV (59%). A second check judged r²SCAN+rVV10's mean errors by pass marks that we fixed beforehand. Its measurements are mostly of small molecules, and its desorptions mostly of weakly bound ones, near 200 K. The 55 free-energy barriers to desorption from metals were 22% off, mostly too high, which passes, but is no better than guessing one value for all (rev-vdW-DF2 was 30% off, mostly too low, and misses). Without Au and Ag r²SCAN+rVV10's error is 32%, which would miss. The 31 on bare oxides and graphite were 18% off, which passes (rev-vdW-DF2 was 29% off, and misses). The 20 prefactors of desorption were 1.5 decades off, mostly too high, which only just passes, but is no better than guessing one value for all. The 16 free-energy barriers to a first reaction on metals were 26% off, mostly too low, which misses (rev-vdW-DF2 was 26% off, mostly too low, and misses). The 14 free-energy barriers to a layer's decomposition on metals were 51% off, mostly too high, which misses, and is no better than guessing one value for all (rev-vdW-DF2 was 50% off, and misses). The worst was four times too high, in a perfect layer that left its fragments no free site, and 3 more layers gave no value. The 10 chances that a precursor reacts at a collision were 4.2 decades off, too high in 8, which misses, and is no better than guessing one value for all (rev-vdW-DF2 was 4.0 decades off, too high in 8, and misses). About half of those references are our estimates from the dose that saturates a face, whereas the calculation is for its best site. The 12 chances that H₂ or CH₄ reacts at a collision with a metal were 1.6 decades off, too high in 12, which passes (rev-vdW-DF2 was 1.0 decades off, too high in 10, and passes). The 43 full layers' densities were 27% off, which misses. On metals the outcome was right for 42 of 43 molecules that react on heating, and 18 of 27 that leave whole, which misses. Another 5 of its slowest cases hadn't ended. No rate was checked for a precursor of Mo, Ru or Hf, on a native oxide, or for any precursor on a layer. These are calculated steps on ideal slabs, and no forecast of whether or where a film grows, even where the methods agree. A rule that we built on such steps called 22 of 50 published cases of selective deposition rightly (44%), where always saying “no selectivity” gets 25."], "members": [{"member": "amorphous Al₂O₃ with 7.2 OH per nm²", "note": "C₈H₁₇S* + H₂ → OctSH + H*. In r²SCAN+rVV10 its products lie 0.35 eV above that top, which can matter more to its rate. In r²SCAN+rVV10 that rate is 10^-11.1 s⁻¹. The layer is crowded, in that its weakest molecule gains 0.6 eV less than a lone one in r²SCAN+rVV10. Any one molecule's loss can relieve that, so a fast loss may only thin the layer.", "optB88-vdW": 2.55, "HSE06-D3(BJ)": 2.53}, {"member": "bare Ru(0001)", "note": "C₈H₁₇S* + H₂ → OctSH + H*. In r²SCAN+rVV10 its products lie 2.00 eV above that top, which can matter more to its rate. In r²SCAN+rVV10 that rate is 10^-17.0 s⁻¹. Its cell is the wider one. The layer is crowded, in that its weakest molecule gains 1.1 eV less than a lone one in r²SCAN+rVV10. Any one molecule's loss can relieve that, so a fast loss may only thin the layer.", "r²SCAN+rVV10": 3.12, "rev-vdW-DF2": 3.01, "optB88-vdW": 3.5}]}]}